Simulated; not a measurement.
{"formula": "Sr3Bi2", "space_group": "R-3c", "property": "electric field gradients and quadrupole couplings", "method": {"name": "r²SCAN+rVV10", "program": "dft", "known_error": "In our tests on 74 crystals, 83 quadrupole couplings of various elements lay typically 10% from the measured ones, and within 25% four times in five, though small ones can be far off."}, "notes": ["The gradients are for atoms at rest. Vzz is the tensor's principal value of largest size. A coupling is the size of eQVzz/h, for the isotope's tabulated quadrupole moment Q (Stone, IAEA, INDC(NDS)-0833, 2021, and for Bi arXiv:2503.19488). The gradients are calculated with harder PAW data than usual, which can change the gradients at elements other than Bi by about a tenth.", "Spin–orbit coupling is left out, which can move the gradients at and beside Bi. In our tests it moved some heavy elements' by next to nothing, and Bi's in Bi₂Se₃ by over half.", "The remaining notes are on the crystal's structure and ground state.", "The ground state's two gaps alone don't show whether spin–orbit coupling has inverted the bands.", "Without spin–orbit coupling, the gap in r²SCAN+rVV10 of a compound of Pb, Bi or Po can be far wider than the real one, as it is in PbTe and Bi₂Te₃.", "With spin–orbit coupling a gap in r²SCAN+rVV10 is usually too narrow, unless the bands are inverted, so it needn't be nearer the real one than the gap without."], "caution": "The crystal's structure or ground state is in some doubt; see the notes after the results.", "structure": {"cell": {"a": 8.549, "c": 21.587}, "sites": [["Sr", "18e", 0.2877, 0, 0.25], ["Bi", "12c", 0, 0, 0.1407]], "relaxed_in": "r²SCAN+rVV10", "starting_structure": "a calculated one from the Alexandria database"}, "values": {"sites": {"Sr": {"Vzz_1e21_V_per_m2": 6.65, "asymmetry": 0.2, "isotope": "87Sr", "quadrupole_coupling_size_MHz": 49.1, "highest_NQR_line_MHz": 8.15}, "Bi": {"Vzz_1e21_V_per_m2": 2.85, "asymmetry": 0.0, "Vzz_axis": "along c", "isotope": "209Bi", "quadrupole_coupling_size_MHz": 29.0, "highest_NQR_line_MHz": 4.84}}}, "ground_state": {"method": "r²SCAN+rVV10", "program": "dft", "energy_above_hull_meV_per_atom": 100, "magnetic_order": "none"}, "notes_on_the_results": {"notes": ["By Löwdin's projections, Bi's p orbital along the axis of Vzz holds 1.38 electrons, and the two across it 1.38 each on average. These counts move charge from anions to cations, so they compare only between sites with like neighbours, and to about 0.03 electron. In our tests an imbalance of under 0.2 electron followed the gradient poorly.", "The remaining notes are on the crystal's structure and ground state.", "The crystal lies 100 meV per atom above another structure of this formula, one built by analogy with a form of Sr₃Pt₂, in space group R-3."]}, "run_times": {"this_property": ["r²SCAN+rVV10 single point with electric field gradients (10 atoms, 108 k-points, 800 eV cutoff): 82 s on 4 vCPUs (Intel Xeon).", "r²SCAN+rVV10 single point (10 atoms, 108 k-points): 34 s on 4 vCPUs (Intel Xeon).", "Together these used 7.7 vCPU-minutes."]}}